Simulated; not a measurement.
{"formula": "Hf2Zr3Fe2", "space_group": "C2/m", "property": "relaxed structure and formation energy", "method": {"name": "r²SCAN", "program": "dft", "known_error": "On magnetic metals in our tests, it missed measured formation enthalpies by 0.08 eV per atom and volumes by 2% on average. Its competing phases and elements may have used any of our builds. Put on one zero, their energies agreed within 0.13 meV per atom in nine of ten, but about one magnetic run in fifty ended in another state."}, "notes": ["A learned potential took the relaxation's first steps, and DFT finished it. No distortion of lower symmetry was looked for, except any that an order of spins or orbitals brings, so the crystal may be unstable against one.", "The values with spin–orbit coupling rest on a further run, with no atom moved and the spins started along c. All the others leave it out.", "The hull is built from a list of measured and predicted phases of these elements, in the same method. Most of those were relaxed by a learned potential and then loosely by DFT, which in a few left the potential's cell as it was.", "In our tests the cohesive energies of 22 transition metals missed by 0.4 eV per atom on average, and a compound carries its elements' errors in proportion.", "The states at the Fermi level are averaged over about 0.1 eV.", "A label such as Zr1 counts that element's sites, in the structure's order.", "The formation energy is relative to hcp Hf, ω-Zr (lower in r²SCAN than its usual form) and ferromagnetic bcc Fe.", "Our list of phases has no other structure of this formula, so none was compared.", "r²SCAN puts the magnetic metals Cr, Fe and Co too low in energy beside many of their compounds, so one that has been made can seem unstable, most of all where that element is among its competing phases. In our tests, the formation energies of CoSb, Co₂P, Zr₂Co, HfCo₂, FeGe, FeSi and Cr₃Si lay about 0.1 to 0.2 eV per atom above measured ones, but those of Pt's alloys with Cr or Fe (CrPt₃, FePt, FePt₃ and Fe₃Pt) lay about as far below.", "r²SCAN can give a metal moments that are too large, or that the real one lacks, and can choose the wrong order."], "structure": {"cell": {"a": 10.977, "b": 3.282, "c": 8.351, "beta": 115.7}, "sites": [["Hf", "4i", 0.3354, 0, 0.1759], ["Zr", "2a", 0, 0, 0], ["Zr", "4i", 0.1124, 0, 0.4333], ["Fe", "4i", 0.3213, 0, 0.7589]], "relaxed_in": "r²SCAN", "before_relaxation": {"source": "a calculated one from the Alexandria database", "space_group": "C2/m", "cell": {"a": 11.008, "b": 3.269, "c": 8.258, "beta": 114.66}, "sites": [["Hf", "4i", 0.3356, 0, 0.1781], ["Zr", "2a", 0, 0, 0], ["Zr", "4i", 0.1146, 0, 0.4358], ["Fe", "4i", 0.3235, 0, 0.7633]]}}, "values": {"formation_energy_eV_per_atom": 0.003, "energy_above_hull_meV_per_atom": 126, "cohesive_energy_eV_per_atom": 5.59, "band_gap_eV": 0.0, "states_at_fermi_level_per_eV_per_atom": 1.01, "unenhanced_sommerfeld_coefficient_mJ_per_K2_per_mol_of_atoms": 2.38, "density_g_per_cm3": 9.09, "volume_Å3_per_atom": 19.36, "magnetic_order": "antiferromagnetic", "kind_of_order_is_decided_in_this_method": true, "net_moment_μB_per_formula_unit": 0.0, "formation_energy_with_spin_orbit_eV_per_atom": 0.0, "band_gap_with_spin_orbit_eV": 0.0, "states_at_fermi_level_with_spin_orbit_per_eV_per_atom": 1.01, "dimensions_of_bonding": 3, "is_polar": false, "nearest_neighbours_Å": {"Hf–Fe": 2.6, "Zr–Fe": 2.61}, "neighbours": {"Hf": "2 Fe at 2.60 Å (78° apart), 4 Hf (2 at 3.17 and 2 at 3.28 Å) and 7 Zr at 3.23 to 3.47 Å [1 more Fe at 3.42 Å]", "Zr1": "4 Fe at 2.68 Å, 6 Hf (4 at 3.23 and 2 at 3.32 Å) and 4 Zr at 3.28 Å", "Zr2": "3 Fe (2 at 2.61 and 1 at 2.69 Å), 6 Zr (1 at 3.12, 2 at 3.18 and 3 at 3.28 Å) and 4 Hf (2 at 3.30 and 2 at 3.47 Å)", "Fe": "2 Hf at 2.60 Å and 5 Zr (2 at 2.61, 2 at 2.68 and 1 at 2.69 Å)"}, "shortest_distances_of_other_pairs_Å": {"Fe–Fe": 3.28}, "lowest_mixture_of_other_formulas": [{"formula": "HfFe2", "space_group": "Fd-3m", "share_of_atoms": 0.429, "formation_energy_eV_per_atom": -0.256, "structure_is_from": "the Materials Project"}, {"formula": "HfZr2", "space_group": "P6/mmm", "share_of_atoms": 0.429, "formation_energy_eV_per_atom": -0.03, "structure_is_from": "OQMD"}, {"formula": "Zr", "share_of_atoms": 0.143}], "energy_above_that_mixture_meV_per_atom": 126}, "run_times": {"relaxation_and_ground_state": ["The learned potential PET-OMat, first guess at the structure, which DFT may not use (7 atoms): 14 s on 4 vCPUs (AMD EPYC).", "r²SCAN single point, 2 runs (7 atoms): 16 s (400 k-points, light settings) and 18 s (80 k-points, spin-polarised) on 4 vCPUs (AMD EPYC).", "r²SCAN single point, 23 runs (spin-polarised): from 9 s (7 atoms, 400 k-points, light settings) to 2.1 min (28 atoms, 100 k-points, light settings) on 16 vCPUs, summing to 12 min.", "r²SCAN relaxation, 3 runs (7 atoms, 288 k-points, spin-polarised): from 20 s (6 steps) to 30 s (7 steps) on 16 vCPUs (AMD EPYC), summing to 80 s.", "r²SCAN single point, 3 runs (7 atoms, 288 k-points, spin-polarised, light settings): 28 to 33 s each on 16 vCPUs (AMD EPYC), summing to 93 s.", "r²SCAN single point with band energies (7 atoms, 735 k-points, bands at 424 k-points, spin-polarised): 57 s on 16 vCPUs (AMD EPYC).", "r²SCAN single point with density of states (7 atoms, 144 k-points, 1,152-point k-mesh for the density of states, spin-polarised): 27 s on 16 vCPUs (AMD EPYC).", "r²SCAN+SOC single point with density of states (7 atoms, 144 k-points, 1,152-point k-mesh for the density of states): 95 s on 16 vCPUs (AMD EPYC).", "Together these used 4.7 vCPU-hours."]}}